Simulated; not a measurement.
{"formula": "SrCoAl6", "space_group": "P4/mmm", "property": "plasma frequency and Fermi velocity", "method": {"name": "r²SCAN", "program": "The DFT code and BoltzTraP2 26.3.1", "known_error": "In our tests on 28 metals, its plasma frequencies missed the measured ones by 13% in the median and were mostly too high, most of all in the magnets Fe and FeSn, at 1.7 and 2.6 times the measured."}, "notes": ["BoltzTraP2 interpolated the bands from 324 irreducible k-points. The sums over the Fermi surface are at 300 K, without spin–orbit coupling. The plasma frequency is Drude's, unscreened. All electrons are taken to have one mean free path λ, which isn't calculated. Correlations that make electrons heavier are left out.", "The remaining notes are on the crystal's structure and ground state.", "r²SCAN puts the magnetic metals Cr, Fe and Co too low in energy beside many of their compounds, so one that has been made can seem unstable, most of all where that element is among its competing phases."], "values": {"plasma_frequency_eV": 4.85, "rms_fermi_velocity_1e5_m_per_s": 6.59, "resistivity_times_mean_free_path_1e-16_ohm_m2": 14.3, "lowest_plasma_frequency_eV": 3.82, "highest_plasma_frequency_eV": 5.29, "resistivity_times_mean_free_path_along_best_axis_1e-16_ohm_m2": 12.1, "resistivity_times_mean_free_path_along_worst_axis_1e-16_ohm_m2": 22.8}, "structure": {"cell": {"a": 4.204, "c": 8.56}, "sites": [["Sr", "1a", 0, 0, 0], ["Co", "1b", 0, 0, 0.5], ["Al", "2h", 0.5, 0.5, 0.151], ["Al", "4i", 0, 0.5, 0.3474]], "relaxed_in": "r²SCAN", "starting_structure": "a guess, made by putting other elements into a known structure and scaling its cell"}, "ground_state": {"method": "r²SCAN", "program": "dft", "energy_above_hull_meV_per_atom": 129, "magnetic_order": "none"}, "notes_on_the_results": {"notes": ["The plasma frequency is 5.29 eV in the ab plane and 3.82 along c, with a root mean square of 4.85. On their own k-mesh, these sums have 0.39 states per eV and atom at the Fermi level.", "The resistivity times λ is 12.1 × 10⁻¹⁶ Ω m² in the ab plane and 22.8 along c, with a harmonic mean of 14.3."]}, "run_times": {"this_property": ["r²SCAN single point with band energies, 2 runs (8 atoms, 294 k-points): 7 s (bands at 140 k-points) and 11 s (bands at 60 k-points) on 4 vCPUs (AMD EPYC).", "r²SCAN single point with band energies, 3 runs (8 atoms, 294 k-points): from 7 s to 8 s (both of those: bands at 320 k-points) on 16 vCPUs (AMD EPYC), summing to 22 s.", "BoltzTraP2, band interpolation and Boltzmann transport, 3 runs (8 atoms, 5 bands): from 4 s (60 irreducible k-points) to 6 s (324 irreducible k-points) on 4 vCPUs (AMD EPYC), summing to 15 s.", "Together these used 8.1 vCPU-minutes."]}}